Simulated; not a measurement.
{"property": "adsorption energy", "adsorbate": "N2", "adsorbate_name": "nitrogen", "adsorbate_formula": "N2", "surface": "bare monoclinic HfO₂(-111)", "series": ["Adsorption of light diatomic gases on bare monoclinic HfO₂(-111), changing the molecule", "Adsorption of N2 on bare oxides, changing the oxide", "Adsorption of N2 on monoclinic HfO₂(-111), changing how the surface is ended"], "definition": "The energy of the slab with one adsorbate, less those of the relaxed clean slab and the free adsorbate, so that a negative one means binding. It has no zero-point, thermal or spin–orbit term.", "method": "Plane-wave PAW DFT, with a dipole correction and Gaussian smearing of 0.01 eV, extrapolated to none. r²SCAN+rVV10 relaxed the slabs at a cutoff of 570 eV with the Γ point. rev-vdW-DF2, RPBE-D3, HSE06-D3 and ωB97M-V are self-consistent single points on those structures, at 510 eV (570 for ωB97M-V). D3 is the dftd3 library's, with zero damping for RPBE and Becke–Johnson damping for HSE06. The free adsorbate is in a box, at Γ. The DFT code's cutoffs are the middle of a smooth edge, and its single points have its search for lower electronic states. The slab's runs have no spin, and that with the adsorbate was tested for a magnetic state.", "slab": "The slab was cut from the bulk crystal, with 3 trilayers, of which the lowest is held. Its back is bare and relaxed. Its cell has 72 O and 36 Hf, and one adsorbate on one side, which is 0.76 per nm².", "search": "The learned potential PET-MAD with D3 proposed poses from 80 starts and 24 further moves. DFT took a few steps in 10 trials, and went on to relax 3. The search was for the whole molecule, and didn't look for its reactions, whose products may lie much lower. Starts were put in contact, so a barrier may lie between the gas and a structure here.", "known_errors": "Against 25 measured energies of small molecules on bare MgO, TiO₂ and ZnO, r²SCAN+rVV10 passed our check. It missed them by 0.12 eV on average (20% of their mean), always binding too strongly, and changes between like cases by 0.08 eV (23%). The other methods' errors in the energies were 9% in rev-vdW-DF2, 17% in RPBE-D3, 24% in HSE06-D3 and 19% in ωB97M-V. In 76 adsorptions of molecules on silicon and, less often, its oxide and nitride, mostly weak ones, the mean differences from our values corrected to CCSD(T) were 8% (0.05 eV) for r²SCAN+rVV10, 10% for rev-vdW-DF2, 12% for ωB97M-V, 15% for RPBE-D3 and 17% for HSE06-D3. In 70 random cases, two searches that were at least as thorough as this one differed by over 0.05 eV in five (by up to 1.2 eV, or about 50%), and in a sixth only one of them found a minimum with the molecule whole. So a lower structure is missed in a few per cent or more. In 25 cases, 1.3 to 2 times the area moved the energy by 0.02 eV on average (1%), and 0.19 at most. In 27 cases on nine crystalline faces, a slab half as thick again moved it by 0.01 eV on average (1%) and 0.08 at most, but on rutile TiO₂(110) the thickness moved it by up to 0.3 eV (12%).", "adsorption_energy_eV": {"r²SCAN+rVV10": -0.4, "rev-vdW-DF2": -0.32, "RPBE-D3": -0.23, "HSE06-D3": -0.36, "ωB97M-V": -0.37}, "agreement": "The 5 functionals agree on the sign. They span 0.17 eV, or 42% of r²SCAN+rVV10's value.", "in_r²SCAN+rVV10": {"geometry": {"about": "A bond here is a distance within 0.4 Å of the sum of two covalent radii, or 0.3 Å with H.", "binding": "1 of its N is bonded to 1 Hf of the surface.", "bonds_to_the_surface": {"adsorbate N to surface Hf (which had bonds to 6 O)": {"ang": [2.53], "bond_index_ICOBI": [0.23]}}, "height_of_its_lowest_N_over_the_outermost_O_ang": 1.34, "its_most_changed_bonds_free_and_adsorbed_ang": {"N–N": [[1.092, 1.091]]}, "largest_move_in_the_slab_but_for_H_ang": {"O": 0.04}, "shortest_distance_to_its_periodic_images_ang": 11.65}, "parts_of_the_energy_eV": {"straining_the_slab": 0.02, "straining_the_adsorbate": 0.0, "joining_the_two_in_those_shapes": -0.42}, "rVV10's_term_within_the_whole_eV": -0.12, "bader_charges_e": {"net_on_the_adsorbate's_atoms": 0.0, "at_its_closest_bonds_before_and_after": {"adsorbate N": [0.0, -0.1], "surface Hf (which had bonds to 6 O)": [2.69, 2.71]}}, "dipole_of_the_free_adsorbate_debye": 0.0, "shift_of_the_vacuum_level_on_adsorption_eV": -0.18, "vibrations": {"about": "Harmonic and unscaled. The slab is fixed. Modes against the surface are rough, and those under 100 cm⁻¹ aren't listed.", "free_per_cm": [2430], "adsorbed_per_cm": [2435, 228, 210, 149], "change_of_zero_point_energy_on_adsorption_eV": 0.04}, "other_relaxed_structures": [{"binding": "1 of its N is bonded to 1 Hf of the surface.", "closest_bonds": ["adsorbate N to surface Hf (which had bonds to 6 O), 2.56 Å"], "energy_from_the_same_zero_eV": -0.32}], "structure": {"about": "In Å, from the slab's nearest atom, with z along the outward normal.", "cell_ang": [[11.87, 0.0, 0.0], [-4.945, 11.033, 0.0], [0.0, 0.0, 26.0]], "adsorbate": ["N 0.80 0.38 3.51", "N 0.52 0.22 2.46"], "nearest_atoms_of_the_slab": ["Hf 0.00 0.00 0.00", "O -0.60 2.09 0.57", "O 2.03 0.57 -0.05", "O -1.20 -1.56 0.67", "O 1.24 -1.75 0.19", "O 2.12 3.04 1.12", "Hf 3.15 -1.22 -0.33", "O -2.03 0.46 -0.80", "Hf -0.04 -3.43 0.21", "Hf 0.61 3.93 0.21"]}}, "orbital_levels_from_the_vacuum_eV": {"about": "A thin slab's edges differ from a thick crystal's, and may be those of either face. An empty level within 1.2 eV of the vacuum is left out.", "r²SCAN+rVV10": {"clean_slab_over_the_whole_zone": {"highest_filled": -6.84, "lowest_empty": -2.36}, "free_adsorbate": {"highest_filled": -10.7, "lowest_empty": -1.54}, "clean_slab_on_the_mesh": {"highest_filled": -6.86, "lowest_empty": -2.3}, "with_the_adsorbate_on_the_mesh": {"highest_filled": -6.68, "lowest_empty": -2.68, "shares_of_those_on_the_adsorbate": [0.0, 0.84]}}, "HSE06": {"clean_slab_over_the_whole_zone": {"highest_filled": -7.52, "lowest_empty": -1.91}, "free_adsorbate": {"highest_filled": -11.78}, "with_the_adsorbate_on_the_mesh": {"highest_filled": -7.35, "lowest_empty": -2.03, "shares_of_those_on_the_adsorbate": [0.0, 0.79]}}}, "runs_below": "They are those on the slab with its adsorbate, and any that ran out of memory. The references' had like inputs, and are left out with their warnings. The first steps were stopped after six on purpose, which the DFT code can call a failure.", "run_times": ["search for poses with the learned potential PET-MAD-S 1.6.0 and D3 (110 atoms): 1,417 s on 16 vCPUs (AMD EPYC).", "r²SCAN+rVV10 first steps from several poses in the DFT code, 3 runs (110 atoms): 266 to 1,036 s each on 8 vCPUs (AMD EPYC, Intel Xeon).", "r²SCAN+rVV10 relaxation, 2 runs (110 atoms): 125 to 297 s each on 8 vCPUs (AMD EPYC, Intel Xeon).", "r²SCAN+rVV10 forces at displaced structures, for vibrations, in the DFT code (110 atoms): 958 s on 8 vCPUs (Intel Xeon).", "r²SCAN+rVV10 single point, 2 runs (110 atoms): 270 to 711 s each on 8 vCPUs (AMD EPYC).", "rev-vdW-DF2 and RPBE single points (110 atoms): 70 s on 8 vCPUs (AMD EPYC).", "HSE06 single point (110 atoms): 21 s on one H200.", "ωB97M-V single point (110 atoms): 29 s on one H200."]}